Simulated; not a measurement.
{"material": "amorphous SiO₂/largely crystalline HfO₂ with an oxide layer of 75% Pm and 25% W", "family": "dipole layers between amorphous silica and largely crystalline hafnia", "design": {"dopant": "W", "codopant": "Pm", "share": 75}, "added_cations_1e14_per_cm2": {"Pm": 5.44, "W": 1.81}, "method": "Learned potentials made this structure. NEP89 quenched the two films, and PET-MAD relaxed them, and then, with every mass set to 25 u, melted the middle of the stack at 5000 K, held it at 3200 K for 4.5 ps, cooled it to 1400 K in 9 ps and then to 100 K, and relaxed it. r²SCAN in our DFT code at 500 eV (PAW, Γ point, dipole correction) then relaxed it for up to 12 steps, towards 0.12 eV/Å. Atoms tagged 0 stayed where the potentials put them, and those tagged 2 moved as one body. The undoped stacks' and crystalline oxides' values were calculated beforehand in our DFT code, with the same PAW files. A threshold shift is the vacuum step of a blank, which is the same stack with a layer of HfO₂, less this stack's. The learned potential is poor for open 4f shells, so it melted La in place of Pm, and only the DFT relaxation tells the two apart. There Pm is trivalent, with its 4f electrons held in the core, so their levels are left out of the gap.", "check_against_measurements": "This method missed its check: for six elements, differences between mean shifts were 0.32 V off, where 0.25 was allowed and predicting no change gives 0.44. That supports a large change's direction, and not its size. The other quantities are unchecked. No measured shift was compared for Pm. No measured shift was compared for W.", "limits": "There is no silicon channel, gate metal or fixed charge, and the layer was put at the interface by hand. The potentials have no explicit long-range electrostatics. PET-MAD's energies favour large dipoles more than r²SCAN's do, so it probably exaggerates differences between layers. The slab's free faces can set its gap. The melt's height is fixed by an assumed volume for each oxide, which the added thickness mostly repeats.", "note": "This is one small glass. Its step scatters from glass to glass by 0.6 to 1.2 V, depending on the layer, so only the mean of many is a prediction. A state's shares are as our DFT code divides it among the atoms, and another division would give other shares.", "caution": "Some of these results are doubtful; see the notes after them.", "zero_of_the_shifts": "The blank only adds HfO₂ to HfO₂, which should shift nothing, yet its vacuum step lies 0.26 ± 0.05 V from that of the stack with no layer, for an unknown cause. So the zero of these shifts is unsure by about that much, and those from the blank were mostly more negative than the measured ones.", "threshold_shift_of_all_cells_V": {"mean": -0.418, "standard_error": 0.075, "cells": 128, "mean_from_the_stack_with_no_layer": -0.153}, "r2SCAN": {"vacuum_step_hafnia_less_silica_eV": -0.278, "slab_gap_eV": 3.009, "highest_filled_state_shares": {"Si": 0.0, "O": 0.95, "Hf": 0.04, "Pm": 0.01, "W": 0.0}, "lowest_empty_state_shares": {"Si": 0.0, "O": 0.4, "Hf": 0.07, "Pm": 0.03, "W": 0.5}, "threshold_shift_V": -1.501, "largest_force_left_eV_per_angstrom": 1.127, "dopants": {"Pm": {"effective_coordination_number": 5.8, "oxygen_bond_angstrom": 2.366, "share_of_its_oxygens_on_Si": 0.2, "share_of_its_oxygens_on_Hf": 0.67}, "W": {"effective_coordination_number": 4.36, "oxygen_bond_angstrom": 1.848, "share_of_its_oxygens_on_Si": 0.0, "share_of_its_oxygens_on_Hf": 0.5}}, "Si_O_Si_bridges": 45, "oxygens_on_one_Si": 6, "O_O_bonds": 0}, "structure_from_the_learned_potentials": {"cell_angstrom": [10.5, 10.5, 30.0], "elements": "Si O O Si O O O O O O O O O O Si O O O O Si O Si O Si O O O Si O O Si O Si Si O O O O O Si O O Si Si Si Si Si O O O O O O Si Si O O O Si Si Si Si O O O O O O Si Si O O O O O Hf O O Hf Hf O O O Hf Hf O Hf O Hf O O Hf O O O O O O O O O O Hf Hf O Hf O Hf Hf Hf O O Hf O O O O O O O O Hf O O O O O O Hf O O Hf O Hf Hf O Hf O Hf Hf Hf O O O O O O O O Pm O O O O O W O Pm W Pm Pm Pm O O O Pm O", "tags": "01100000110010110111111101010010011001101110101111100110110000110000011012222112121222122211122222122121112111112111221112112121122211112221212211111111111111111111111", "positions_angstrom": [[5.218, 5.362, 8.1], [1.629, 6.155, 11.107], [8.5, 3.664, 9.565], [4.324, 3.213, 6.212], [1.137, 1.319, 6.027], [6.629, 0.207, 6.23], [0.399, 10.289, 8.182], [4.559, 6.758, 7.542], [2.881, 3.9, 10.185], [4.711, 2.117, 12.352], [2.836, 3.386, 5.57], [2.194, 7.564, 6.757], [0.639, 8.227, 10.217], [7.838, 1.337, 8.347], [1.587, 3.239, 9.442], [9.459, 6.154, 10.207], [4.456, 1.588, 6.34], [8.971, 9.418, 9.604], [6.31, 6.906, 11.6], [8.656, 2.082, 13.86], [5.4, 5.409, 9.687], [4.364, 9.883, 9.585], [3.566, 0.383, 10.629], [6.167, 2.716, 11.938], [0.028, 6.51, 5.609], [10.112, 2.402, 12.979], [10.154, 7.907, 7.762], [0.185, 6.888, 11.056], [5.563, 3.87, 5.336], [4.366, 4.037, 7.634], [0.993, 2.411, 12.116], [4.326, 9.26, 6.389], [7.028, 4.199, 6.037], [9.523, 4.876, 9.211], [10.14, 6.946, 12.577], [3.38, 8.829, 8.754], [7.637, 2.713, 6.246], [5.352, 9.093, 10.609], [8.673, 3.327, 14.88], [1.472, 2.885, 6.306], [3.966, 5.509, 11.922], [7.705, 9.29, 11.75], [6.268, 8.517, 11.823], [0.607, 7.782, 6.439], [2.553, 4.904, 11.438], [0.201, 0.11, 6.56], [8.9, 10.164, 11.035], [6.232, 4.331, 12.014], [7.35, 2.174, 12.885], [10.077, 10.033, 12.1], [3.647, 10.07, 20.886], [1.792, 2.91, 7.898], [9.182, 0.542, 6.249], [5.477, 5.563, 11.295], [7.878, 2.164, 9.71], [9.522, 5.233, 7.659], [6.408, 2.31, 10.382], [0.986, 2.14, 10.508], [10.381, 8.952, 8.995], [7.81, 1.194, 6.745], [5.103, 0.162, 6.782], [3.623, 8.076, 7.328], [0.509, 4.393, 9.495], [8.697, 1.24, 10.742], [5.194, 0.178, 8.389], [0.514, 9.245, 5.725], [6.644, 5.122, 7.332], [0.252, 3.848, 5.833], [9.777, 5.136, 6.071], [3.614, 0.901, 12.19], [1.58, 3.969, 12.444], [8.309, 4.967, 5.35], [3.494, 2.149, 20.512], [5.483, 8.503, 22.84], [5.485, 5.784, 22.655], [1.987, 7.038, 24.237], [1.986, 5.785, 22.655], [3.711, 4.929, 20.813], [0.373, 8.694, 19.354], [5.481, 1.783, 24.229], [9.038, 9.63, 19.134], [3.732, 0.49, 24.593], [5.288, 2.231, 18.749], [7.232, 9.621, 23.126], [0.234, 4.376, 23.143], [1.981, 3.258, 22.847], [7.856, 10.422, 16.483], [7.23, 2.93, 24.663], [8.98, 1.783, 24.231], [8.983, 3.261, 22.85], [7.278, 9.728, 21.045], [4.766, 9.395, 14.811], [1.088, 0.865, 16.071], [7.232, 8.185, 24.659], [1.977, 0.534, 22.642], [8.987, 5.789, 22.662], [8.98, 0.536, 22.642], [1.985, 8.505, 22.839], [10.336, 6.697, 19.393], [0.231, 2.93, 24.664], [5.482, 0.532, 22.641], [3.768, 6.474, 17.463], [3.733, 4.373, 23.136], [3.743, 3.546, 18.94], [0.255, 4.665, 21.059], [7.053, 8.656, 19.297], [3.735, 8.187, 24.658], [1.862, 5.821, 20.5], [5.739, 5.84, 20.506], [8.977, 5.328, 20.325], [4.321, 3.8, 16.879], [1.884, 4.924, 18.718], [5.484, 7.037, 24.238], [2.391, 2.355, 17.975], [5.613, 10.104, 18.972], [1.178, 8.889, 14.532], [7.23, 0.488, 24.598], [3.737, 5.742, 24.61], [2.099, 7.717, 20.072], [7.276, 4.516, 21.041], [6.014, 0.124, 15.685], [3.734, 9.621, 23.122], [5.295, 7.615, 19.783], [0.771, 4.094, 16.302], [7.234, 5.742, 24.616], [9.774, 9.52, 16.22], [8.984, 8.508, 22.848], [5.523, 4.79, 18.912], [8.872, 0.623, 20.586], [5.484, 3.257, 22.844], [0.241, 5.742, 24.619], [1.98, 1.783, 24.23], [9.93, 6.395, 15.851], [5.416, 0.997, 20.36], [0.273, 5.723, 17.508], [7.318, 1.754, 20.434], [0.235, 9.623, 23.124], [0.229, 0.488, 24.599], [8.986, 7.04, 24.244], [2.0, 0.788, 20.54], [7.233, 4.375, 23.141], [0.314, 9.785, 21.064], [3.731, 2.931, 24.659], [0.238, 8.186, 24.658], [1.127, 8.052, 17.42], [3.126, 9.602, 16.237], [5.993, 8.735, 13.376], [4.494, 7.402, 15.107], [1.644, 10.216, 18.8], [0.049, 2.302, 17.864], [7.247, 8.732, 17.324], [3.872, 10.323, 13.331], [8.264, 1.532, 17.51], [8.616, 0.621, 14.551], [2.174, 1.497, 12.717], [1.199, 9.531, 16.156], [0.075, 1.716, 20.119], [2.772, 2.714, 15.729], [4.407, 5.79, 15.953], [6.759, 3.507, 17.43], [3.683, 8.743, 18.586], [10.246, 4.933, 14.274], [7.661, 6.817, 20.016], [9.28, 4.538, 18.405], [3.183, 4.946, 14.889], [9.383, 8.806, 13.833], [6.147, 5.333, 15.946]]}, "structure_after_r2SCAN": {"cell_angstrom": [10.5, 10.5, 30.0], "elements": "Si O O Si O O O O O O O O O O Si O O O O Si O Si O Si O O O Si O O Si O Si Si O O O O O Si O O Si Si Si Si Si O O O O O O Si Si O O O Si Si Si Si O O O O O O Si Si O O O O O Hf O O Hf Hf O O O Hf Hf O Hf O Hf O O Hf O O O O O O O O O O Hf Hf O Hf O Hf Hf Hf O O Hf O O O O O O O O Hf O O O O O O Hf O O Hf O Hf Hf O Hf O Hf Hf Hf O O O O O O O O Pm O O O O O W O Pm W Pm Pm Pm O O O Pm O", "tags": "01100000110010110111111101010010011001101110101111100110110000110000011012222112121222122211122222122121112111112111221112112121122211112221212211111111111111111111111", "positions_angstrom": [[5.218, 5.362, 8.1], [1.521, 6.069, 11.079], [8.389, 3.659, 9.57], [4.324, 3.213, 6.212], [1.137, 1.319, 6.027], [6.629, 0.207, 6.23], [0.399, 10.289, 8.182], [4.559, 6.758, 7.542], [2.793, 3.842, 10.182], [4.48, 2.333, 12.214], [2.836, 3.386, 5.57], [2.194, 7.564, 6.757], [0.667, 8.21, 10.173], [7.838, 1.337, 8.347], [1.517, 3.174, 9.438], [9.393, 6.15, 10.128], [4.456, 1.588, 6.34], [8.965, 9.443, 9.537], [6.097, 6.97, 11.796], [8.49, 2.032, 13.696], [5.418, 5.486, 9.683], [4.364, 9.891, 9.599], [3.524, 0.395, 10.602], [6.008, 2.768, 11.856], [0.028, 6.51, 5.609], [9.906, 2.456, 12.814], [10.154, 7.907, 7.762], [0.132, 6.884, 10.956], [5.563, 3.87, 5.336], [4.366, 4.037, 7.634], [0.85, 2.31, 12.048], [4.326, 9.26, 6.389], [7.028, 4.199, 6.037], [9.449, 4.832, 9.194], [9.994, 6.995, 12.416], [3.38, 8.829, 8.754], [7.637, 2.713, 6.246], [5.377, 9.173, 10.656], [8.399, 3.238, 14.767], [1.472, 2.885, 6.306], [3.883, 5.454, 11.85], [7.812, 9.06, 11.669], [6.254, 8.593, 11.912], [0.607, 7.782, 6.439], [2.458, 4.838, 11.439], [0.201, 0.11, 6.56], [8.881, 10.129, 11.003], [6.219, 4.376, 11.966], [7.123, 2.111, 12.811], [10.086, 10.079, 12.016], [3.169, 10.209, 20.048], [1.792, 2.91, 7.898], [9.182, 0.542, 6.249], [5.398, 5.609, 11.3], [7.772, 2.149, 9.711], [9.522, 5.233, 7.659], [6.278, 2.341, 10.31], [0.902, 2.034, 10.447], [10.381, 8.952, 8.995], [7.81, 1.194, 6.745], [5.103, 0.162, 6.782], [3.623, 8.076, 7.328], [0.396, 4.284, 9.53], [8.512, 1.191, 10.767], [5.194, 0.178, 8.389], [0.514, 9.245, 5.725], [6.644, 5.122, 7.332], [0.252, 3.848, 5.833], [9.777, 5.136, 6.071], [3.569, 0.941, 12.158], [1.479, 3.869, 12.426], [8.309, 4.967, 5.35], [3.081, 2.293, 19.691], [5.05, 8.731, 21.96], [5.051, 6.012, 21.776], [1.553, 7.267, 23.358], [1.552, 6.013, 21.776], [3.314, 5.085, 19.915], [-0.161, 8.987, 18.316], [5.048, 2.011, 23.349], [8.363, 9.786, 18.265], [3.298, 0.718, 23.714], [4.847, 2.261, 17.918], [6.799, 9.849, 22.246], [-0.2, 4.604, 22.264], [1.547, 3.486, 21.967], [7.901, 10.684, 16.3], [6.796, 3.159, 23.784], [8.546, 2.011, 23.352], [8.549, 3.49, 21.971], [6.765, 9.95, 20.155], [5.116, 9.844, 14.953], [0.853, 1.24, 15.304], [6.799, 8.413, 23.78], [1.543, 0.763, 21.763], [8.554, 6.018, 21.782], [8.546, 0.764, 21.763], [1.552, 8.734, 21.96], [9.694, 7.094, 18.398], [-0.203, 3.158, 23.785], [5.048, 0.761, 21.762], [3.607, 6.42, 17.148], [3.299, 4.601, 22.256], [3.468, 3.674, 18.12], [-0.176, 4.957, 20.169], [6.482, 8.8, 18.516], [3.301, 8.415, 23.779], [1.479, 6.005, 19.672], [5.344, 5.926, 19.636], [8.548, 5.584, 19.386], [4.04, 3.917, 16.07], [1.322, 5.142, 17.885], [5.05, 7.265, 23.359], [1.984, 2.679, 17.154], [5.047, 10.164, 18.123], [1.075, 9.142, 14.198], [6.796, 0.717, 23.719], [3.303, 5.97, 23.731], [1.469, 7.905, 19.312], [6.919, 4.726, 20.206], [6.152, 1.073, 15.477], [3.3, 9.85, 22.242], [4.813, 7.776, 19.189], [0.416, 4.557, 15.401], [6.8, 5.97, 23.736], [9.816, 9.696, 16.202], [8.55, 8.736, 21.968], [5.332, 4.74, 18.119], [8.378, 0.955, 19.619], [5.05, 3.486, 21.965], [-0.192, 5.971, 23.739], [1.546, 2.011, 23.351], [9.349, 6.784, 15.118], [4.948, 1.071, 19.56], [0.027, 6.246, 16.694], [6.761, 1.957, 19.759], [-0.199, 9.852, 22.244], [-0.205, 0.717, 23.72], [8.552, 7.268, 23.364], [1.542, 1.009, 19.676], [6.799, 4.604, 22.261], [-0.18, 10.014, 20.094], [3.297, 3.159, 23.78], [-0.196, 8.414, 23.778], [1.114, 8.07, 16.696], [3.099, 10.002, 15.869], [6.188, 9.04, 13.452], [4.468, 7.852, 15.048], [1.309, 10.426, 17.871], [-0.266, 2.944, 17.209], [6.611, 9.05, 16.377], [4.071, 10.509, 13.327], [8.216, 1.775, 17.441], [8.65, 0.571, 14.349], [2.055, 1.421, 12.66], [1.242, 10.02, 15.722], [-0.288, 1.989, 19.326], [2.31, 3.275, 14.94], [4.257, 6.092, 15.484], [6.355, 3.358, 16.555], [3.177, 8.729, 18.022], [9.528, 5.097, 13.785], [7.139, 6.965, 19.036], [8.941, 4.793, 17.562], [2.948, 5.528, 14.373], [9.338, 8.778, 13.779], [5.932, 5.409, 15.273]]}, "notes_on_the_results": {"known_limit": "Where our DFT code holds a lanthanide's 4f shell in the core, it uses pslibrary's PAW files with an added f projector. That projector was set by agreement with VASP, so a repeat in VASP isn't wholly independent. "}, "run_times": ["melt and quench of 2 cells with the learned potential PET-MAD, 64 runs (167 atoms): 3,200 to 5,192 s each on 4 vCPUs (AMD EPYC, Intel Xeon).", "r²SCAN relaxation in our DFT code, 128 runs (167 atoms): 168 to 844 s each on 16 vCPUs (AMD EPYC, Intel Xeon).", "HSE06 single point in our DFT code, 4 runs (167 atoms): 476 to 1,114 s each on 16 vCPUs (AMD EPYC, Intel Xeon)."]}